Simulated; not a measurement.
{"fragment": "CH3C(N)NC(CH2)CH2", "formula": "C5H7N2", "face": "Cu(111)", "about": "Part of a network of reactions for the thermal atomic layer deposition of Cu on itself. The slab was cut from the crystal at rev-vdW-DF2's lattice (a = 3.608 Å), and is 6.2 Å thick, with its lowest 50% of atoms held. In rev-vdW-DF2's tests of this slab with Cl, CO and an adatom, a finer k-mesh than the energies' moved an energy of adsorption by up to 0.02 eV (1.4%), a wider cell (where the site was the same) by 0.03 eV (2.2%), and more held layers by 0.04 eV (3.0%), where the percentages are of those energies' mean size.", "method": "Plane-wave PAW DFT. rev-vdW-DF2 made the structures and vibrations, from starts that learned potentials proposed, and r²SCAN+rVV10, optB88-vdW and RPBE are single points on those structures. optB88-vdW is close kin to rev-vdW-DF2, so their agreement shows little, and RPBE has no dispersion, so it binds large fragments too weakly. A star marks what is adsorbed. Each fragment is alone in its cell on a clean face, where a film that grows is crowded and rough. Energies are electronic, with no zero-point energy unless they say so. The slab is Cu64, with its lowest 32 atoms held, in a cell of 0.90 nm² by 25 Å, with a dipole correction. Its k-mesh is 2×2 shifted for structures and 4×4 shifted for energies, which are extrapolated from a Gaussian smearing of 0.2 eV. Each energy had a search for lower electronic states. rev-vdW-DF2's also tested for a magnet, and the other methods have spin only where it found one. Free molecules and solids were relaxed in rev-vdW-DF2 too, in cells and meshes of their own, and each method has one cutoff for them and the slab. Atoms count as bonded within 1.22 times the sum of their covalent radii plus 0.1 Å, and hollows of different stacking aren't told apart. Wavenumbers are with the slab held still, so by the reduced mass the stretch of a bond to one of its atoms is too low, by up to about half where that atom is much the lighter.", "search": "The learned potential PET-MAD relaxed 112 starts, which were made by docking it at random sites. It then tried 96 changes to the lowest. Another learned potential relaxed 144 more starts. DFT relaxed 5 of the proposed structures.", "known_errors": ["Against 9 binding energies of H, O and small molecules on Ru, Rh and Ir, derived from measurements, the mean absolute error was 0.33 eV (29% of the mean size) in rev-vdW-DF2, 0.49 (43%) in r²SCAN+rVV10, 0.33 (29%) in optB88-vdW and 0.29 (25%) in RPBE. In rev-vdW-DF2, all of them were too strong. RPBE's error is mostly that of NH₃ and two alkanes, which it binds too weakly or not at all. In rev-vdW-DF2, 7 differences between them of over 0.2 eV (0.61 on average) were 25% off, and 100% had the right sign. So rev-vdW-DF2 missed our pass mark (0.2 eV and 25%, with differences under 50% off and 85% right in sign). Trends between faces are barely tested. No measured case had a halogen, a precursor or a large ligand, or was on Mo or a compound.", "A random 75 early fragments were searched again, about three times as hard and from another seed. In rev-vdW-DF2 that found a state over 0.1 eV lower (3% of a mean formation energy) in 6 of them, by at most 0.8 eV. The larger ones among them had had about 50 to 65 starts on PET-MAD, where later ones have 112."], "first_starts_that_became_something_else_on_PET-MAD": {"cyclo[C(CH2)CH2NC(CH3)N]*": 7, "cyclo[C(NC(CH3)(N))CH2CH2]*": 4, "cyclo[C(CH3)N(C(CH2)2)N]*": 3, "cyclo[C(CH2)2NC(CH3)N]*": 2, "others": 1}, "formation_energy_eV": {"reaction": "5 CH4(g) + 2 NH3(g) → CH3C(N)NC(CH2)CH2* + 9.5 H2(g)", "rev-vdW-DF2": 6.54, "r²SCAN+rVV10": 6.97, "optB88-vdW": 6.39, "RPBE": 8.89, "range": "2.50 eV, 35% of their mean size (0.58 eV without RPBE)", "signs": "agree"}, "in_rev-vdW-DF2": {"bonded": "C to 1 Cu (×2); N to 3 Cu", "bonds_to_the_slab_Å": {"C1–Cu(s)": [2.08], "C5–Cu(s)": [2.1], "N14–Cu(s)": [1.92, 1.93, 1.95]}, "own_bonds_Å": {"C1–C4": 1.45, "C4–C5": 1.44, "C4–N8": 1.35, "N8–C9": 1.3, "C9–C10": 1.5, "C9–N14": 1.37}, "bader_charge_e": -0.95, "bader_charges_e": {"C1": -0.17, "C4": 0.47, "C5": -0.18, "N8": -1.22, "C9": 1.08, "C10": 0.03, "N14": -1.16}, "work_function_eV": {"clean": 5.02, "with_it": 4.55}, "d_band_centre_of_the_bonded_atoms_when_clean_eV": -2.44, "largest_move_of_a_slab_atom_Å": 0.18, "wavenumbers_cm-1": "57 62 89 104 160 214 259 322 323 333 369 486 488 571 599 614 629 708 805 843 895 929 986 992 1013 1056 1248 1251 1339 1348 1405 1417 1421 1427 1554 2943 2976 2983 2998 3054 3072 3078", "poses_and_their_eV_above_it_on_the_structures_mesh": [["C to 1 Cu (×2); N to 3 Cu", 0.0], ["C to 1 Cu (×2); N to 3 Cu", 0.03], ["C to 1 Cu (×3); N to 1 Cu; N to 3 Cu", 0.03], ["C to 1 Cu (×2); N to 1 Cu; N to 3 Cu", 0.05]], "structure_Å": "C1 0.00 0.00 2.23; H2 0.78 -0.74 2.44; H3 -0.97 -0.27 2.66; C4 0.41 1.37 2.46; C5 1.75 1.81 2.19; H6 2.53 1.04 2.31; H7 2.03 2.78 2.61; N8 -0.45 2.24 3.04; C9 -1.21 3.17 2.54; C10 -1.99 4.05 3.47; H11 -3.07 3.92 3.29; H12 -1.76 3.81 4.52; H13 -1.75 5.10 3.27; N14 -1.35 3.37 1.19; Cu(s) -0.07 -0.29 0.17; Cu(s) 1.34 1.96 0.14; Cu(s) -1.35 1.88 -0.03; Cu(s) -2.67 4.21 0.09; Cu(s) 0.01 4.19 0.07"}, "run_times": ["a search for a fragment's poses with the learned potential PET-MAD (78 atoms): 937 s on 16 vCPUs (Intel Xeon).", "relaxations with a learned potential, and not DFT (78 atoms): 30 s on one shared H100.", "rev-vdW-DF2 relaxation of a slab, 6 runs (64 to 78 atoms): 33 to 341 s each on 16 vCPUs (AMD EPYC, Intel Xeon).", "rev-vdW-DF2 single point on a slab, with a search for lower electronic states, 4 runs (64 to 78 atoms): 22 to 605 s each on 16 vCPUs (AMD EPYC, Intel Xeon).", "r²SCAN+rVV10 single point on a slab, with a search for lower electronic states, 2 runs (64 to 78 atoms): 210 to 264 s each on 16 vCPUs (AMD EPYC).", "optB88-vdW single point on a slab, with a search for lower electronic states, 2 runs (64 to 78 atoms): 73 to 191 s each on 16 vCPUs (AMD EPYC, Intel Xeon).", "RPBE single point on a slab, with a search for lower electronic states, 2 runs (64 to 78 atoms): 50 to 72 s each on 16 vCPUs (AMD EPYC, Intel Xeon).", "rev-vdW-DF2 force constants of an adsorbate by finite differences in the DFT code, 3 runs (78 atoms): 363 to 1,222 s each on 16 vCPUs (AMD EPYC, Intel Xeon)."]}